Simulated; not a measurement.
{"step": "Rh(CH2CHCHCH2)(Cp)* → Rh(Cp)* + CH2CHCHCH2*", "covered_by": "CO*, 12 in the cell, or 7.6 a nm²", "abbreviations": {"Cp": "cyclopentadienyl, C5H5"}, "face": "Rh(111)", "about": "Part of a network of reactions for the thermal atomic layer deposition of Rh on itself. The slab was cut from the crystal at rev-vdW-DF2's lattice (a = 3.811 Å), and is 6.6 Å thick, with its lowest 50% of atoms held. In rev-vdW-DF2's tests of this slab with Cl, CO and an adatom, a finer k-mesh than the energies' moved an energy of adsorption by up to 0.01 eV (0.6%), a wider cell (where the site was the same) by 0.04 eV (2.1%), and more held layers by 0.06 eV (3.0%), where the percentages are of those energies' mean size. The clean slab has no moment in rev-vdW-DF2, but r²SCAN+rVV10 has a magnetic state that is 3 meV an atom lower, which isn't used.", "method": "Plane-wave PAW DFT in our DFT code. rev-vdW-DF2 made the structures and vibrations, from starts that learned potentials proposed, and r²SCAN+rVV10, optB88-vdW and RPBE are single points on those structures. optB88-vdW is close kin to rev-vdW-DF2, so their agreement shows little. RPBE has no dispersion, so it binds large fragments too weakly, to the slab and to each other. A star marks what is adsorbed. Energies are electronic, with no zero-point energy unless they say so. PET-MAD ran with D3 dispersion. The slab is Rh100, with its lowest 50 atoms held, in a cell of 1.57 nm² by 25 Å, with a dipole correction. Its k-mesh is 2×2 shifted for structures and 3×3 for energies, which are extrapolated from a Gaussian smearing of 0.2 eV. Each energy had a search for lower electronic states. rev-vdW-DF2's also tested for a magnet, and the other methods have spin only where it found one. In a bond or a structure the slab's atoms are marked (s) and the layer's (l), and z is from the slab's highest atom under the layer alone. Atoms count as bonded within 1.22 times the sum of their covalent radii plus 0.1 Å, and hollows of different stacking aren't told apart. Wavenumbers are with the slab held still, so by the reduced mass the stretch of a bond to one of its atoms is too low, by up to about half where that atom is much the lighter. The layer is held still too, so the stretch of a heavy atom's bond to one of its light atoms can be several times too low. The layer's copies are spectators, and whatever the equation names is added to them. Every structure has that same count, which stay whole on the slab but are arranged anew, and its energy is taken against the layer alone, as its own search arranged it, which needn't be the lowest way. What is added can squeeze the spectators into the rest of a small cell, which can cost more than on a wide face at this coverage. Only a metal atom that is added, bare or in a complex, may bond to spectators, and not if one of its ligands is their like. Any other bond to one counts as another species, and so as another step. Whether such a layer would form, or last at a process's temperature, isn't tested here. Each reactant and product is at its lowest found, in a cell of its own with the whole layer. But Rh(CH2CHCHCH2)(Cp)* was sought by landing the free molecule, so a lower form may lie behind a barrier. A path may pass through such a form, and the values still count from the given one.", "the_layer_alone_in_rev-vdW-DF2": {"copies_by_their_bonds": {"C to 3 Rh": 9, "C to 1 Rh": 3}}, "search": "The learned potential PET-MAD began 32 scans, tried tops in 144 further arrangements of the spectators, and refined the lowest. DFT tried 2 of its lowest paths, and a lower one may exist. Moves between sites, of the spectators too, are taken to be faster than the step.", "known_errors": ["Against 15 barriers of small molecules on Ru, Rh, Ir and NiAl, derived from measurements (three are those of functionals that match molecular beams, one of them RPBE), the mean absolute error was 0.41 eV (46% of the mean size) in rev-vdW-DF2, 0.50 (55%) in r²SCAN+rVV10, 0.35 (39%) in optB88-vdW and 0.16 (18%) in RPBE. On average rev-vdW-DF2 put the 7 from the gas 0.56 eV (77%) too low, the 5 splittings on the surface 0.29 eV (31%) too low and the 3 recombinations 0.28 eV (22%) too high. In rev-vdW-DF2, 29 differences between them of over 0.2 eV (0.87 on average) were 58% off, and 86% had the right sign. So rev-vdW-DF2 missed our pass mark (0.2 eV and 25%, with differences under 50% off and 85% right in sign). RPBE met it. Trends between faces are barely tested. No measured case had a halogen, a precursor or a large ligand, or was on Mo or a silicide.", "In all 26 whole reactions that were checked against tabulated enthalpies (of metal halides, carbonyls and RuO₄), all four methods put the way from the gaseous precursor to the film too far uphill, by a mean 1.6 to 1.9 eV a molecule (47% to 57% of the mean size). Their spread doesn't show this error, and how it's shared among the steps is unknown.", "That check is of clean faces. Among spectators only two values were checked, water's binding among O on Ru and CO's barrier to burning among O on Rh (with 0.44 of a layer, against the measured 0.5), and the mean absolute error was 0.18 eV (20% of the mean size) in rev-vdW-DF2, 0.33 (37%) in r²SCAN+rVV10, 0.18 (21%) in optB88-vdW and 0.27 (30%) in RPBE. These are too few for a pass.", "A lower arrangement may exist. A fragment that is no step's reactant has seldom had such a start.", "Of 161 random states and tops on covered faces, a search twice as long from another seed found one lower by over 0.1 eV for 29 (18%), by 1.12 eV at most, and only a higher one for 25. It found one for 1 of the 2 that had none.", "In 14 random cases with no spin in the narrower cells, VASP's r²SCAN+rVV10 gave the saddles' heights over their two ends within 0.008 eV of this program's on average (1.0% of their mean size), and 0.04 eV at worst."], "outcome": "The top is a saddle that was converged on DFT's forces, with a negative curvature along its mode. DFT relaxations from its two sides gave the structures before and after it. Those could stop at 0.05 eV/Å, so either may be a shelf and no true minimum. It's the highest point of a path of several stages, not all of which DFT followed. The reactants are still whole on both sides of this saddle, so it only changes how they're bound. A further search went on from there towards the products, and its top lies 0.87 eV lower in rev-vdW-DF2.", "top_above_the_reactants_eV": {"covered": {"rev-vdW-DF2": 1.13, "r²SCAN+rVV10": 1.12, "optB88-vdW": 0.96, "RPBE": 1.08, "range": "0.17 eV, 16% of their mean size (0.17 eV without RPBE)"}, "clean": {"rev-vdW-DF2": 0.64, "r²SCAN+rVV10": 0.7, "optB88-vdW": 0.53, "RPBE": 0.57}}, "top_above_the_free_molecule_eV": {"covered": {"rev-vdW-DF2": -1.39, "r²SCAN+rVV10": -2.03, "optB88-vdW": -1.5, "RPBE": 2.25, "range": "4.28 eV, 239% of their mean size (0.64 eV without RPBE)", "signs": "differ, but only by RPBE's"}, "clean": {"rev-vdW-DF2": -2.2, "r²SCAN+rVV10": -2.59, "optB88-vdW": -2.27, "RPBE": 0.0}}, "entrance": "PET-MAD pressed the molecule through the layer onto the slab and lifted it off in several ways, and DFT relaxed only the highest point of the lowest one or two, with the height of its centre held and springs that keep its bonds from stretching far, which can raise it. A point whose layer then moved by over 0.8 Å is passed over, so the easiest way in may be lower. It lay 2.6 Å from the slab, and at -0.38 eV against the free molecule in rev-vdW-DF2. So no clear barrier over the gas was seen, but the potential may hide one further in. The layer moved by up to 0.5 Å in that relaxation, so a point further in may lie higher.", "rates": {"about": "By transition-state theory, at kT/h over the highest in free energy of the top and the two sides, with no tunnelling, diffusion or count of equivalent paths. Where two fragments meet, a constant is per site, and is to be multiplied by both coverages. The adsorbate's atoms vibrate harmonically on a rigid slab, with imaginary modes and those under 50 cm⁻¹ raised to that, which understates the entropy of what is loosely bound. They leave out the layer's own vibrations and the entropy of its arrangements. The products apart have no energy here, so no rise to them is counted.", "°C": [200, 300, 400], "forward": {"rev-vdW-DF2_zero_point_change_to_the_top_eV": -0.03, "rev-vdW-DF2_prefactor_over_the_top_at_300_°C_per_s": "4.2e+12", "log10_rate_constant_per_s": {"rev-vdW-DF2": [0.9, 3.0, 4.4], "r²SCAN+rVV10": [1.0, 3.0, 4.5], "optB88-vdW": [2.7, 4.4, 5.7], "RPBE": [1.4, 3.4, 4.8], "range": [1.8, 1.4, 1.3], "range_without_RPBE": [1.8, 1.4, 1.3]}}, "from_the_gas": {"about": "Of an ideal gas that is trapped at every collision, and then either leaves or takes this step, on 15 sites a nm². It assumes a free way to where the path begins, which may be a ready hole in the layer, so the real chance may be orders of magnitude lower.", "collisions_per_site_and_s_at_10_Pa": [5400.0, 4900.0, 4500.0], "log10_chance_per_collision_if_the_way_in_is_free": {"rev-vdW-DF2": [0.0, 0.0, 0.0], "r²SCAN+rVV10": [0.0, 0.0, 0.0], "optB88-vdW": [0.0, 0.0, 0.0], "RPBE": [-30.8, -26.5, -23.4], "range": [30.8, 26.5, 23.4], "range_without_RPBE": [0.0, 0.0, 0.0]}}}, "in_rev-vdW-DF2": {"apart": {"Rh(CH2CHCHCH2)(Cp)*": "Rh to 3 Rh; C to 1 Rh (×5)"}, "along_the_path": {"before": {"eV_against_the_top_on_the_structures_mesh": -0.32, "parting_Rh1–C2_Å": 2.07, "bonded": "Rh to 4 Rh; C to 1 Rh (×5)"}, "top": {"eV_against_the_top_on_the_structures_mesh": 0.0, "parting_Rh1–C2_Å": 2.07, "bonded": "Rh to 3 Rh; C to 1 Rh (×4)"}, "after": {"eV_against_the_top_on_the_structures_mesh": -0.53, "parting_Rh1–C2_Å": 2.19, "bonded": "Rh to 3 Rh; C to 1 Rh (×3)"}}, "at_the_top": {"bonds_to_the_slab_Å": {"Rh1–Rh(s)": [2.51, 2.69, 2.8], "C5–Rh(s)": [2.3], "C7–Rh(s)": [2.22], "C9–Rh(s)": [2.11], "C16–Rh(s)": [2.27]}, "own_bonds_Å": {"Rh1–C2": 2.07, "C2–C5": 1.45, "C5–C7": 1.42, "C7–C9": 1.45, "Rh1–C12": 2.15, "Rh1–C14": 2.17, "C12–C14": 1.43, "Rh1–C16": 2.51, "C14–C16": 1.47, "Rh1–C18": 2.51, "C16–C18": 1.46, "Rh1–C20": 2.29, "C12–C20": 1.43, "C18–C20": 1.42}, "bader_charge_e": 0.55, "bader_charges_e": {"Rh1": 0.38, "C2": -0.08, "C5": -0.07, "C7": -0.07, "C9": -0.1, "C12": -0.06, "C14": -0.07, "C16": -0.09, "C18": -0.1, "C20": -0.05}, "work_function_eV": {"the_layer_alone": 6.87, "with_it": 5.7}, "wavenumbers_cm-1": "28i 82 96 118 129 138 163 183 192 214 276 302 308 346 382 462 476 501 542 559 695 699 712 741 785 822 844 873 877 923 934 968 972 981 1007 1023 1044 1047 1066 1076 1133 1174 1220 1222 1272 1286 1326 1375 1384 1405 1417 1465 2946 2958 2976 3005 3015 3038 3073 3098 3139 3156 3160", "to_the_nearest_spectators_Å": ["H8–O(l) 2.08", "H11–O(l) 2.36", "H17–C(l) 2.42"], "structure_Å": "Rh1 0.00 0.00 2.05; C2 -0.77 -1.53 3.21; H3 -1.54 -1.06 3.85; H4 0.10 -1.88 3.78; C5 -1.34 -2.53 2.34; H6 -2.42 -2.48 2.19; C7 -0.70 -3.79 2.19; H8 0.31 -3.87 2.60; C9 -1.44 -5.03 2.01; H10 -2.48 -5.01 2.37; H11 -0.90 -5.91 2.35; C12 0.27 0.94 3.96; H13 -0.04 0.42 4.86; C14 -0.55 1.79 3.15; H15 -1.59 2.01 3.34; C16 0.30 2.49 2.18; H17 0.23 3.58 2.07; C18 1.62 1.89 2.35; H19 2.56 2.32 1.98; C20 1.59 0.94 3.40; H21 2.45 0.38 3.77; Rh(s) -1.68 -0.43 -0.01; Rh(s) 0.99 -0.47 -0.21; Rh(s) -0.31 1.95 0.05; Rh(s) -0.43 -2.76 0.24; Rh(s) -1.65 -5.09 -0.09; O(l) 2.29 -4.51 2.50; O(l) -1.66 -8.14 2.54; C(l) -2.03 4.38 1.77"}}, "notes": ["On the clean face, the reactants are still whole on both sides of the saddle, so it only changes how they're bound.", "In RPBE the reactant lies above the free molecule at this structure, so barriers and rates from that state mean little there."], "doubts": ["Some of these results are doubtful; see the notes after them."], "notes_on_the_results": {"doubts": ["Rh(CH2CHCHCH2)(Cp)* has a ring that lies on the surface, and holds its Rh by only one carbon, so it's well on the way to splitting.", "Rh(CH2CHCHCH2)(Cp)* on the clean face has a ring that lies on the slab, and holds its Rh by only one carbon, so it's well on the way to splitting.", "In rev-vdW-DF2 2 of 5 starts of Rh(CH2CHCHCH2)(Cp)* on the clean face didn't stay as they were. The lowest of those became Rh(CH2CHCHCH2)* + (Cp)*, 0.44 eV below the given state, which may be short-lived."]}, "run_times": ["a search for a fragment's layers with the learned potential PET-MAD (162 atoms): 3,281 s on 16 vCPUs (AMD EPYC).", "anneals by molecular dynamics, and relaxations with a learned potential, and not DFT (124 atoms): 139 s on one shared H100.", "relaxations with a learned potential, and not DFT (124 atoms): 2 s on one shared H100.", "rev-vdW-DF2 relaxation of a slab in our DFT code, 4 runs (124 atoms): 182 to 451 s each on 16 vCPUs (AMD EPYC, Intel Xeon).", "rev-vdW-DF2 single point on a slab in our DFT code, with a search for lower electronic states, 2 runs (124 atoms): 210 to 1,522 s each on 16 vCPUs (Intel Xeon).", "a search for a fragment's poses with the learned potential PET-MAD (121 atoms): 1,165 s on 16 vCPUs (AMD EPYC).", "a search for a step's saddles with the learned potential PET-MAD, 3 runs (121 to 145 atoms): 2,689 to 4,629 s each on 16 vCPUs (AMD EPYC).", "a search for a fragment's poses among spectators with the learned potential PET-MAD (145 atoms): 1,540 s on 16 vCPUs (Intel Xeon).", "rev-vdW-DF2 search for a saddle and its ends in our DFT code, with the learned potential PET-MAD choosing the steps, 2 runs (145 atoms): 3,463 to 8,805 s each on 16 vCPUs (AMD EPYC).", "r²SCAN+rVV10 single point on a slab in our DFT code, with a search for lower electronic states, 2 runs (124 to 145 atoms): 486 to 574 s each on 16 vCPUs (AMD EPYC).", "optB88-vdW single point on a slab in our DFT code, with a search for lower electronic states, 2 runs (124 to 145 atoms): 226 to 366 s each on 16 vCPUs (AMD EPYC, Intel Xeon).", "RPBE single point on a slab in our DFT code, with a search for lower electronic states, 2 runs (124 to 145 atoms): 93 to 114 s each on 16 vCPUs (AMD EPYC).", "a run of our DFT code that needed more memory (145 atoms): 1,287 s on 16 vCPUs (AMD EPYC).", "rev-vdW-DF2 single point on a slab in our DFT code, with a search for lower electronic states (145 atoms): 660 s on 32 vCPUs (Intel Xeon).", "rev-vdW-DF2 force constants of an adsorbate by finite differences in our DFT code, 4 runs (145 atoms): 1,164 to 5,902 s each on 16 vCPUs (AMD EPYC, Intel Xeon)."]}